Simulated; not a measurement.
{"formula": "Er2Ru3Si5", "space_group": "Ibam", "property": "plasma frequency and Fermi velocity", "method": {"name": "r²SCAN", "program": "Our DFT code and BoltzTraP2 26.3.1", "known_error": "In our tests on 28 metals, its plasma frequencies missed the measured ones by 13% in the median and were mostly too high, most of all in the magnets Fe and FeSn, at 1.7 and 2.6 times the measured."}, "notes": ["BoltzTraP2 interpolated the bands from 13200 irreducible k-points. The sums over the Fermi surface are at 300 K, without spin–orbit coupling. The plasma frequency is Drude's, unscreened. All electrons are taken to have one mean free path λ, which isn't calculated. Correlations that make electrons heavier are left out.", "The remaining notes are on the crystal's structure and ground state.", "Er is calculated as trivalent, with its 4f electrons held in the core, so their moment and levels are left out. Its PAW file is pslibrary's, regenerated with an added f projector that was set by agreement with VASP."], "structure": {"cell": {"a": 9.54, "b": 12.08, "c": 5.543}, "sites": [["Er", "8j", 0.2319, 0.364, 0], ["Ru", "4a", 0, 0, 0.25], ["Ru", "8j", 0.0928, 0.6463, 0], ["Si", "4b", 0.5, 0, 0.25], ["Si", "8g", 0, 0.2076, 0.25], ["Si", "8j", 0.169, 0.0957, 0]], "relaxed_in": "r²SCAN", "starting_structure": "a calculated one from the Materials Project"}, "values": {"plasma_frequency_eV": 1.59, "rms_fermi_velocity_1e5_m_per_s": 3.5, "resistivity_times_mean_free_path_1e-16_ohm_m2": 72.2, "lowest_plasma_frequency_eV": 1.01, "highest_plasma_frequency_eV": 2.1, "resistivity_times_mean_free_path_along_best_axis_1e-16_ohm_m2": 45.5, "resistivity_times_mean_free_path_along_worst_axis_1e-16_ohm_m2": 140}, "ground_state": {"method": "r²SCAN", "program": "our DFT code", "energy_above_hull_meV_per_atom": 0, "magnetic_order_without_4f_moments": "none"}, "notes_on_the_results": {"notes": ["The plasma frequency is 2.10 eV along c, 1.47 along a and 1.01 along b, with a root mean square of 1.59. On their own k-mesh, these sums have 0.13 states per eV and atom at the Fermi level.", "The resistivity times λ is 45.5 × 10⁻¹⁶ Ω m² along c, 80.4 along a and 140 along b, with a harmonic mean of 72.2."]}, "run_times": {"this_property": ["Our DFT code, r²SCAN single point with band energies, 30 runs (20 atoms, 144 k-points): from 14 s (bands at 54 k-points) to 99 s (bands at 1,100 k-points) on 16 vCPUs (AMD EPYC), summing to 32 min.", "BoltzTraP2, band interpolation and Boltzmann transport, 5 runs (20 atoms, 5 bands): from 3 s (54 irreducible k-points) to 27 s (2,178 irreducible k-points) on 4 vCPUs (AMD EPYC), summing to 44 s.", "BoltzTraP2, band interpolation and Boltzmann transport, 2 runs (20 atoms, 5 bands): 3.0 min (6,141 irreducible k-points) and 11 min (13,200 irreducible k-points) on 32 vCPUs.", "Together these used 16 vCPU-hours."]}}